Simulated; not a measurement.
{"material": "AlN with Si on 6.25% of the cation sites and compensating vacancies on 2.08% of the cation sites, as a (0001) film at +2% biaxial strain", "wanted": "its permittivity, stiffness and piezoelectric constants", "series": ["AlN with 3 X on cation sites and 1 cation vacancy, in a cell of 48 formula units, as a film at +2% strain: the element X changes", "AlN with 3 Si on cation sites and 1 cation vacancy, in a cell of 48 formula units, as a film: the strain changes"], "method": "Plane-wave PAW DFT in our DFT code, at 0 K, in a neutral periodic cell of 48 formula units, Al44Si3N48, with a smooth cutoff centred at 570 eV (510 in HSE06). Structures were searched with the learned potential PET-MAD, and relaxed on the forces of r²SCAN+rVV10. The cations are in one fixed quasi-random arrangement. Vacancies and guest anions are on the lowest sites that a search of the stress-free phase found. The film is a bulk cell with no surfaces, whose plane is held at this strain from the same composition's stress-free wurtzite phase (positive is tensile). Its height is free. Values in r²SCAN, PBEsol and LDA are each relaxed again in that functional, on its own lattice. Gaps are between the last filled and the first empty level on four k-points that include Γ, after a search for lower electronic states, and HSE06's are on the r²SCAN+rVV10 structures. Optical permittivities and Born charges are by perturbation theory, on k-points that our DFT code refines. The ions' harmonic response, the stiffness and the Berry phases are by finite differences on the k-point (¼, ¼, ¼).", "definitions": "Permittivities are relative and at fixed strain, stiffnesses are at fixed field, and piezoelectric constants are the proper ones. All are those of one domain, with no part from moving walls, hopping defects or a change of phase. Axis 3 is c, from a cation to the anion that it bonds along c, and the tensors are averaged about it. d33f = e33/C33 and e31f = e31 − e33·C13/C33 are a clamped film's, kt² = e33²/(e33² + ε₀·ε33·C33), and the sound speed is the longitudinal one at open circuit. Stiffnesses are the slopes of the stress in the strained state, and C13 is that of σ3. The effective polar frequency is that at which one vibration with all the Born charges' strength would give the ions' part of the permittivity. The shifts are means along axis 3, for a field or a strain along it, and linearity is tested only there. Coordinations are Hoppe's effective ones.", "known_errors": ["Mean errors of r²SCAN+rVV10 against measurements at room temperature, with marks that were set beforehand: undoped wurtzites' stiffness, 5% on 15 values (mark 10%); undoped wurtzites' piezoelectric constants, 17% on 6 values (mark 20%); undoped wurtzites' static permittivity, 8% on 5 values (mark 15%); AlScN's stiffness, 5% on 14 values (mark 10%) and 8% on 6 changes with doping (mark 50%); AlScN's piezoelectric constants e, 10% on 11 values (mark 20%) and 22% on 2 changes with doping (mark 50%); AlScN's piezoelectric constants d, 13% on 7 values (mark 30%); d33 in wurtzite alloys other than AlScN, 57% on 4 values (mark 30%), which misses; their gain in d33, 37% on 6 changes with doping (mark 50%); AlN alloys' coupling, 36% on 7 values (mark 30%) and 65% on 2 changes with doping (mark 50%), which misses; AlN alloys' sound speed, 6% on 5 values (mark 7%) and 20% on 3 changes with doping (mark 50%); AlN alloys' static permittivity, 19% on 8 values (mark 20%); wurtzites' optical permittivity, 12% on 11 values (mark 10%) and 37% on 5 changes with doping (mark 50%), which misses.", "For AlN and its alloys alone, the sizes were off by these amounts: static permittivity −35 to +15% (9 values); constants e −13 to +24% (14 values); constants d −22 to +28% (9 values); coupling −4 to +94% (7 values); stiffness −16 to +14% (19 values); optical permittivity −6 to −3% (3 values).", "Most alloys' measured values are films' or resonators', and laboratories differ by up to about half, so that error may not all be the method's. Strained films, GaN's piezoelectric constants and hosts other than AlN, GaN and ZnO weren't checked against measurements.", "Against denser k-meshes, in three alloys, the semilocal permittivities, stiffnesses and e33 moved by 0.2% at most, and the shears' e by under 2%.", "In 8 polar cells VASP, along our DFT code's patterns of shifts, differed on average by 12.6% in the ions' part of ε33, 1.2% in e33 and 0.3% in C33.", "In 12 nitride alloys, the standard deviation between two or three quasi-random arrangements was 0 to 8% in e33, 1 to 12% in d33f and 0 to 5% in ε33."], "phases": {"wurtzite": {"static_permittivity_33": {"r²SCAN+rVV10": 9.73, "r²SCAN": 9.73, "PBEsol": 10.51, "LDA": 10.25}, "static_permittivity_11": {"r²SCAN+rVV10": 8.28, "r²SCAN": 8.31, "PBEsol": 8.81, "LDA": 8.59}, "optical_permittivity_33": {"r²SCAN+rVV10": 4.4, "r²SCAN": 4.39, "PBEsol": 4.81, "LDA": 4.7}, "optical_permittivity_11": {"r²SCAN+rVV10": 4.26, "r²SCAN": 4.25, "PBEsol": 4.62, "LDA": 4.53}, "e33_C_per_m2": {"r²SCAN+rVV10": 1.91, "r²SCAN": 1.85, "PBEsol": 2.02, "LDA": 2.09}, "e31_C_per_m2": {"r²SCAN+rVV10": -0.47, "r²SCAN": -0.45, "PBEsol": -0.52, "LDA": -0.55}, "e15_C_per_m2": {"r²SCAN+rVV10": -0.19, "r²SCAN": -0.17, "PBEsol": -0.22, "LDA": -0.24}, "d33f_pm_per_V": {"r²SCAN+rVV10": 6.05, "r²SCAN": 5.84, "PBEsol": 7.08, "LDA": 7.02}, "e31f_C_per_m2": {"r²SCAN+rVV10": -1.09, "r²SCAN": -1.03, "PBEsol": -1.24, "LDA": -1.3}, "thickness_coupling_kt2_percent": {"r²SCAN+rVV10": 11.8, "r²SCAN": 11.1, "PBEsol": 13.3, "LDA": 13.9}, "C33_GPa": {"r²SCAN+rVV10": 316, "r²SCAN": 317, "PBEsol": 286, "LDA": 298}, "C11_GPa": {"r²SCAN+rVV10": 360, "r²SCAN": 359, "PBEsol": 334, "LDA": 350}, "C12_GPa": {"r²SCAN+rVV10": 107, "r²SCAN": 104, "PBEsol": 105, "LDA": 111}, "C13_GPa": {"r²SCAN+rVV10": 102, "r²SCAN": 99, "PBEsol": 101, "LDA": 107}, "C44_GPa": {"r²SCAN+rVV10": 126, "r²SCAN": 126, "PBEsol": 115, "LDA": 119}, "sound_speed_along_c_km_per_s": {"r²SCAN+rVV10": 10.62, "r²SCAN": 10.62, "PBEsol": 10.22, "LDA": 10.35}, "gap_eV": {"r²SCAN+rVV10": 3.14, "r²SCAN": 3.15, "PBEsol": 2.5, "LDA": 2.76, "HSE06": 3.9}, "lattice_constants_A": {"r²SCAN+rVV10": [3.157, 4.907], "r²SCAN": [3.16, 4.915], "PBEsol": [3.166, 4.912], "LDA": [3.142, 4.874]}, "what_explains_them_in_r²SCAN+rVV10": {"c_over_a": 1.555, "mean_u": 0.3871, "least_and_most_buckling_of_a_column_A": [0.33, 0.66], "volume_per_cation_site_A3": 21.18, "density_g_per_cm3": 3.176, "by_element": {"Al": {"coordination": 4.0, "bond_A": 1.904, "bader_charge_e": 2.5, "born_charge_11_33_e": [2.55, 2.72], "shift_against_N_pm_per_MV_per_cm": 0.24, "shift_against_N_pm_per_percent_of_strain": 1.11}, "Si": {"coordination": 3.9, "bond_A": 1.779, "bader_charge_e": 3.14, "born_charge_11_33_e": [3.09, 3.16], "shift_against_N_pm_per_MV_per_cm": 0.17, "shift_against_N_pm_per_percent_of_strain": 0.82}, "N": {"coordination": 3.9, "bond_A": 1.893, "bader_charge_e": -2.49, "born_charge_11_33_e": [-2.53, -2.69]}}, "mean_stress_in_the_plane_GPa": 8.7, "vacancies'_and_guest_anions'_sites": [{"what": "cation vacancy", "bonded_sites": ["N", "N", "N", "N"], "nearest_dopant_A": 3.1}], "effective_polar_frequency_11_33_per_cm": [638, 589], "ions'_part_of_the_permittivity_33": {"linear": 5.33, "between fields of ±1 MV/cm": 5.33}, "with_the_ions_clamped": {"e33_C_per_m2": -0.33, "C33_GPa": 441}, "ions'_part_of_e33_C_per_m2": {"linear": 2.24, "between strains of ±0.5%": 2.24}}}}, "changes": {"from": "AlN with Si on 6.25% of the cation sites and compensating vacancies on 2.08% of the cation sites, as a (0001) film at 0% biaxial strain", "the wurtzite phase's static permittivity along c": {"r²SCAN+rVV10": 0.42, "r²SCAN": 0.4, "PBEsol": 0.51, "LDA": 0.5, "methods_agree_on_the_sign": "yes"}, "the wurtzite phase's e33, in C/m²": {"r²SCAN+rVV10": 0.4, "r²SCAN": 0.39, "PBEsol": 0.42, "LDA": 0.43, "methods_agree_on_the_sign": "yes"}, "the wurtzite phase's d33 with its plane clamped, in pm/V": {"r²SCAN+rVV10": 2.01, "r²SCAN": 1.92, "PBEsol": 2.42, "LDA": 2.39, "methods_agree_on_the_sign": "yes"}, "the wurtzite phase's thickness coupling kt², in %": {"r²SCAN+rVV10": 4.9, "r²SCAN": 4.6, "PBEsol": 5.6, "LDA": 5.7, "methods_agree_on_the_sign": "yes"}, "the wurtzite phase's C33, in GPa": {"r²SCAN+rVV10": -58, "r²SCAN": -57, "PBEsol": -57, "LDA": -61, "methods_agree_on_the_sign": "yes"}}, "r²SCAN+rVV10_structure_of_the_wurtzite_phase": {"cell_A": [[9.47, 0.0, 0.0], [0.0, 10.935, 0.0], [0.0, 0.0, 9.815]], "fractional_positions": {"Al": "0.0000 0.9998 0.0000; 0.1663 0.2499 0.0016; 0.9985 0.1678 0.2516; 0.1670 0.4177 0.2536; 0.0010 0.0016 0.5013; 0.1650 0.2513 0.4992; 0.9994 0.1665 0.7506; 0.1656 0.4156 0.7498; 0.9990 0.4992 0.0000; 0.1666 0.7497 0.9996; 0.9997 0.6649 0.2500; 0.1684 0.9177 0.2493; 0.9972 0.4986 0.4996; 0.1686 0.7475 0.5000; 0.9988 0.6658 0.7494; 0.1656 0.9148 0.7494; 0.3333 0.9998 0.9999; 0.4996 0.2481 0.9996; 0.3358 0.1671 0.2509; 0.5003 0.4189 0.2560; 0.5033 0.2536 0.4998; 0.3322 0.1698 0.7495; 0.3307 0.4994 0.9997; 0.5012 0.7496 0.9978; 0.3336 0.6641 0.2500; 0.5001 0.9167 0.2504; 0.3386 0.4960 0.4992; 0.4995 0.7482 0.4979; 0.3358 0.6657 0.7500; 0.5020 0.9152 0.7485; 0.6666 0.0001 0.0002; 0.8334 0.2511 0.0006; 0.6670 0.1682 0.2510; 0.8326 0.4197 0.2583; 0.6676 0.0015 0.4998; 0.8343 0.2536 0.4990; 0.6688 0.1681 0.7505; 0.8289 0.4168 0.7452; 0.6673 0.5023 0.9899; 0.8315 0.7493 0.9977; 0.8320 0.9158 0.2517; 0.8318 0.7493 0.4974; 0.6645 0.6623 0.7465; 0.8325 0.9150 0.7491", "Si": "0.3331 0.0003 0.5019; 0.5027 0.4180 0.7527; 0.6660 0.6684 0.2542", "N": "0.0000 0.9981 0.1943; 0.1681 0.2494 0.1960; 0.0022 0.1640 0.4442; 0.1679 0.4182 0.4471; 0.0006 0.9985 0.6943; 0.1665 0.2494 0.6929; 0.0005 0.1660 0.9444; 0.1659 0.4156 0.9427; 0.0012 0.5010 0.1922; 0.1673 0.7514 0.1940; 0.0012 0.6694 0.4426; 0.1778 0.9206 0.4472; 0.0004 0.5006 0.6949; 0.1682 0.7484 0.6932; 0.9997 0.6676 0.9435; 0.1678 0.9167 0.9419; 0.3347 0.9995 0.1923; 0.5012 0.2502 0.1909; 0.3333 0.1544 0.4484; 0.4803 0.4043 0.4366; 0.3340 0.0008 0.6839; 0.4999 0.2591 0.6982; 0.3326 0.1650 0.9416; 0.4951 0.4138 0.9372; 0.3328 0.5007 0.1904; 0.5069 0.7468 0.1932; 0.3335 0.6655 0.4433; 0.4878 0.9231 0.4466; 0.3432 0.4947 0.6986; 0.4998 0.7500 0.6908; 0.3337 0.6668 0.9430; 0.4989 0.9169 0.9418; 0.6659 0.9991 0.1949; 0.8319 0.2507 0.1928; 0.6664 0.1657 0.4447; 0.8504 0.4088 0.4409; 0.6655 0.0007 0.6930; 0.8339 0.2484 0.6941; 0.6665 0.1660 0.9430; 0.8346 0.4158 0.9435; 0.6652 0.5127 0.1919; 0.8250 0.7456 0.1929; 0.6650 0.6929 0.4248; 0.8363 0.9189 0.4444; 0.6554 0.4946 0.7217; 0.8313 0.7481 0.6915; 0.6659 0.6704 0.9408; 0.8332 0.9165 0.9435"}}, "run_times": ["one phase's search with PET-MAD, and its r²SCAN+rVV10 relaxations in our DFT code, 2 runs (95 atoms): 412 to 683 s each on 8 vCPUs (AMD EPYC).", "one phase's r²SCAN+rVV10 relaxations in our DFT code as a clamped film, with starts and steps from PET-MAD (95 atoms): 168 s on 8 vCPUs (Intel Xeon).", "r²SCAN+rVV10 relaxations and responses to fields and strains, for 1 phase, in our DFT code (95 atoms): 1,653 s on 16 vCPUs (Intel Xeon).", "the phases relaxed again in r²SCAN, in our DFT code, with steps from PET-MAD (95 atoms): 73 s on 8 vCPUs (Intel Xeon).", "r²SCAN relaxations and responses to fields and strains, for 1 phase, in our DFT code (95 atoms): 354 s on 16 vCPUs (AMD EPYC).", "the phases relaxed again in PBEsol, in our DFT code, with steps from PET-MAD (95 atoms): 59 s on 8 vCPUs (Intel Xeon).", "PBEsol relaxations and responses to fields and strains, for 1 phase, in our DFT code (95 atoms): 291 s on 16 vCPUs (AMD EPYC).", "the phases relaxed again in LDA, in our DFT code, with steps from PET-MAD (95 atoms): 49 s on 8 vCPUs (Intel Xeon).", "LDA relaxations and responses to fields and strains, for 1 phase, in our DFT code (95 atoms): 468 s on 16 vCPUs (Intel Xeon).", "HSE06 single points in our DFT code, with a search for lower electronic states (95 atoms): 87 s on 16 vCPUs (AMD EPYC)."]}